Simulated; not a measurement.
{"formula": "CdAs", "space_group": "Pbca", "property": "refractive index and optical absorption", "method": {"name": "r²SCAN by independent particles, moved to HSE06's gap, without excitons, local fields, phonons or spin–orbit coupling", "program": "dft", "known_error": "In our tests on 54 crystals with direct gaps over 1.2 eV, it missed the refractive index measured below the gap by 3% on average, while Abbe numbers were about a quarter too high, and absorption near the edge was often only half the measured."}, "notes": ["Local fields, which are strong in a molecule or a molecular ion, would lower the index most along its bonds, and can halve the birefringence.", "Coordinates of k are in the reciprocal axes of the conventional cell."], "caution": "The crystal's structure or ground state is in some doubt; see the notes after the results.", "values": {"refractive_index_at_long_wavelengths": 4.02, "electronic_permittivity": 16.2, "refractive_index_at_589_nm": 4.75, "refractive_index_at_589_nm_by_polarisation": {"along a": 5.47, "along b": 4.19, "along c": 4.5}, "birefringence_at_long_wavelengths": 0.133, "birefringence_at_589_nm": 1.288, "abbe_number": null, "onset_of_direct_absorption_at_1_per_μm_eV": 0.85, "onset_above_band_gap_eV": 0.22, "onset_of_direct_absorption_at_10_per_μm_eV": 1.38, "direct_absorption_at_589_nm_per_μm": 28, "efficiency_of_an_ideal_solar_cell_0.5_μm_thick_by_direct_absorption_percent": 17.1}, "structure": {"cell": {"a": 6.038, "b": 7.852, "c": 8.086}, "sites": [["Cd", "8c", 0.0456, 0.1301, 0.1383], ["As", "8c", 0.1331, 0.5648, 0.9047]], "relaxed_in": "r²SCAN", "starting_structure": "a calculated one from the Materials Project"}, "ground_state": {"method": "r²SCAN", "program": "dft", "energy_above_hull_meV_per_atom": 11, "magnetic_order": "none"}, "notes_on_the_results": {"notes": ["Every transition is moved up by 0.25 eV, which makes the least direct gap 0.85 eV, as in HSE06. The band gap in HSE06 is 0.63 eV, and without phonons nothing is absorbed between the two.", "The transition across r²SCAN's least direct gap, at a point near k = (0.29, 0.13, 0.01), is weak: its Kane energy 2|p|²/m is 0.71 eV, as a mean over polarisations (0.20 along a, 1.9 along b and 0.01 along c). The first transition at that point whose mean Kane energy is 1 eV or more lies 0.36 eV higher.", "Some polarisation reaches 1 per μm at 0.85 eV, and at 1.03 eV all of them do, a spread of 0.18 eV. By axis, it is first reached at 1.03 eV along a, 0.85 eV along b and 0.89 eV along c.", "Up to 8 eV, the mean ε₂, smoothed by 0.1 eV, has peaks of 19 at 2.7 eV and 18 at 3.7 eV.", "Light of 589 nm lies above the direct gap, so the index there is the real part of a complex one, which we haven't tested and which can change fast with the wavelength. The mean index doesn't rise from 656 nm to 486, where it is 4.50 and 4.31, so it has no Abbe number.", "Sunlight (AM1.5G) offers 61.2 mA/cm² above the band gap of 0.63 eV, of which a film 500 nm thick on a mirror, with no reflection at its front, absorbs 51.9 by direct transitions. With only the radiative loss of a perfect absorber with that gap, a film's efficiency would be 17.1%.", "The onsets share the error of HSE06's gap. In our tests on 27 semiconductors to which it gave under 1 eV, HSE06 missed the measured gap by 0.2 eV on average.", "The remaining notes are on the crystal's structure and ground state.", "In r²SCAN, a gap as narrow as this crystal's is often half the real one, or less."]}, "run_times": {"this_property": ["HSE06 single point with band energies (16 atoms, 54 k-points, bands at 6 k-points): 66 s on 16 vCPUs (AMD EPYC).", "r²SCAN single point with independent-particle optics (16 atoms, 96 k-points, 48-point k-mesh for the optics, 211 bands, k·p interpolation between the k-points): 2.9 min on 4 vCPUs (AMD EPYC).", "r²SCAN single point with independent-particle optics (16 atoms, 96 k-points, 1 k-point for the optics, 24 empty bands): 46 s on 4 vCPUs (AMD EPYC).", "Together these used 32 vCPU-minutes."]}}